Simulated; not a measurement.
{"formula": "Cu7Ag", "space_group": "C2/m", "property": "relaxed structure and formation energy", "method": {"name": "r²SCAN", "program": "dft", "known_error": "On alloys and other crystals with few anions or none in our tests, it missed measured formation enthalpies by 0.05 eV per atom and volumes by 1.5% on average. Its competing phases and elements may have used one too. Put on one zero, their energies agreed within 0.13 meV per atom in nine of ten, but about one magnetic run in fifty ended in another state."}, "notes": ["A learned potential took the relaxation's first steps, and DFT finished it. No distortion of lower symmetry was looked for, except any that an order of spins or orbitals brings, so the crystal may be unstable against one.", "The hull is built from a list of measured and predicted phases of these elements, in the same method. Most of those were relaxed by a learned potential and then loosely by DFT, which in a few left the potential's cell as it was.", "In our tests the cohesive energies of 22 transition metals missed by 0.4 eV per atom on average, and a compound carries its elements' errors in proportion.", "The states at the Fermi level are averaged over about 0.1 eV.", "A label such as Cu1 counts that element's sites, in the structure's order.", "The formation energy is relative to fcc Cu and fcc Ag."], "values": {"formation_energy_eV_per_atom": 0.063, "energy_above_hull_meV_per_atom": 63, "cohesive_energy_eV_per_atom": 3.7, "band_gap_eV": 0.0, "states_at_fermi_level_per_eV_per_atom": 0.27, "unenhanced_sommerfeld_coefficient_mJ_per_K2_per_mol_of_atoms": 0.64, "density_g_per_cm3": 9.39, "volume_Å3_per_atom": 12.22, "magnetic_order": "none", "dimensions_of_bonding": 3, "is_polar": false, "nearest_neighbours_Å": {"Cu–Cu": 2.49, "Cu–Ag": 2.59}, "neighbours": {"Cu1": "10 Cu (2 at 2.52, 4 at 2.56 and 4 at 2.59 Å) and 2 Ag at 2.59 Å [cuboctahedron]", "Cu2": "10 Cu at 2.54 to 2.63 Å and 2 Ag at 2.59 Å [cuboctahedron]", "Cu3": "10 Cu at 2.49 to 2.69 Å and 2 Ag at 2.61 Å [cuboctahedron]", "Cu4": "11 Cu at 2.52 to 2.63 Å and 1 Ag at 2.64 Å [cuboctahedron]", "Ag": "12 Cu (6 at 2.59, 4 at 2.61 and 2 at 2.64 Å) [cuboctahedron]"}, "lowest_mixture_of_other_formulas": [{"formula": "Cu", "share_of_atoms": 0.875}, {"formula": "Ag", "share_of_atoms": 0.125}], "energy_above_that_mixture_meV_per_atom": 63}, "structure": {"cell": {"a": 8.959, "b": 5.184, "c": 4.469, "beta": 109.66}, "sites": [["Cu", "2a", 0, 0, 0], ["Cu", "4e", 0.25, 0.25, 0], ["Cu", "4h", 0, 0.2403, 0.5], ["Cu", "4i", 0.2455, 0, 0.4862], ["Ag", "2b", 0, 0.5, 0]], "relaxed_in": "r²SCAN", "before_relaxation": {"source": "a calculated one from the Open Quantum Materials Database", "space_group": "C2/m", "cell": {"a": 9.058, "b": 5.238, "c": 4.502, "beta": 109.68}, "sites": [["Cu", "2a", 0, 0, 0], ["Cu", "4e", 0.25, 0.25, 0], ["Cu", "4h", 0, 0.2401, 0.5], ["Cu", "4i", 0.245, 0, 0.4884], ["Ag", "2b", 0, 0.5, 0]]}}, "notes_on_the_results": {"notes": ["Another structure of this formula, one from OQMD in space group Pmmm, lies 13 meV per atom below the crystal. That structure has a formation energy of 0.051 eV per atom and 12.2 Å³ per atom, and is listed with 8 atoms in its primitive cell. On its own mesh of k-points, that structure's gap is zero in r²SCAN.", "No lower state came from starting with parallel spins."]}, "run_times": {"relaxation_and_ground_state": ["The learned potential PET-MAD, first guess at the structure, which DFT may not use (8 atoms): 13 s on 4 vCPUs (AMD EPYC).", "r²SCAN single point, 4 runs (8 atoms): from 16 s (105 k-points, spin-polarised) to 22 s (324 k-points, spin-polarised, light settings) on 4 vCPUs (AMD EPYC), summing to 73 s.", "r²SCAN single point (8 atoms, 1,000 k-points): 14 s on 16 vCPUs (AMD EPYC).", "r²SCAN relaxation, 2 runs (8 atoms, 6 steps): 13 s (432 k-points) and 25 s (1,000 k-points) on 16 vCPUs (AMD EPYC).", "r²SCAN single point with band energies (8 atoms, 480 k-points, bands at 619 k-points): 12 s on 16 vCPUs (AMD EPYC).", "Together these used 23 vCPU-minutes."]}}